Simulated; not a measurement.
{"layers_of": "I", "formula": "I", "series": "Only the coverage changes.", "face": "CsCl-type RuSi(110)", "about": "Part of a network of reactions for the thermal atomic layer deposition of RuSi on itself. The slab was cut from the crystal at rev-vdW-DF2's lattice (a = 2.931 Å), and is 6.3 Å thick, with its lowest 50% of atoms held and Ru and Si outermost. In rev-vdW-DF2 it had the lowest surface energy of 8 endings of 5 low-index faces that aren't polar, each in its smallest cell, at chemical potentials midway between those of the film's equilibria with its two neighbouring solids. In rev-vdW-DF2's tests of this slab with Cl, CO and an adatom, a finer k-mesh than the energies' moved an energy of adsorption by up to 0.03 eV (1.5%), a wider cell (where the site was the same) by 0.02 eV (1.1%), and more held layers by 0.04 eV (2.2%), where the percentages are of those energies' mean size. The film is taken to be this form of the crystal, though it may grow in another, or be amorphous.", "method": "Plane-wave PAW DFT in our DFT code. rev-vdW-DF2 made the structures and vibrations, from starts that learned potentials proposed, and r²SCAN+rVV10, optB88-vdW and RPBE are single points on those structures. optB88-vdW is close kin to rev-vdW-DF2, so their agreement shows little. RPBE has no dispersion, so it binds large fragments too weakly, to the slab and to each other. A star marks what is adsorbed. Energies are electronic, with no zero-point energy unless they say so. PET-MAD ran with D3 dispersion. The slab is Ru32Si32, with its lowest 32 atoms held, in a cell of 0.97 nm² by 22.5 Å, with a dipole correction. Its k-mesh is 2×2 shifted for structures and 3×3 for energies, which are extrapolated from a Gaussian smearing of 0.2 eV. Each energy had a search for lower electronic states. rev-vdW-DF2's also tested for a magnet, and the other methods have spin only where it found one. Each layer is the lowest that was found with every copy whole and touching the slab, and with no atom of the slab over about 1.8 Å from its site. It has to repeat with the cell, so an order that doesn't fit is missed. Copies may not come within bonding distance, of about 1.25 single bonds, except by metal, Si or B atoms, or as bare P. Nothing here tests a layer against breaking up, or against a compound of the film.", "known_errors": ["Against 9 binding energies of H, O and small molecules on Ru, Rh and Ir, derived from measurements, the mean absolute error was 0.33 eV (29% of the mean size) in rev-vdW-DF2, 0.49 (43%) in r²SCAN+rVV10, 0.33 (29%) in optB88-vdW and 0.29 (25%) in RPBE. In rev-vdW-DF2, all of them were too strong. RPBE's error is mostly that of NH₃ and two alkanes, which it binds too weakly or not at all. In rev-vdW-DF2, 7 differences between them of over 0.2 eV (0.61 on average) were 25% off, and 100% had the right sign. So rev-vdW-DF2 missed our pass mark (0.2 eV and 25%, with differences under 50% off and 85% right in sign). Trends between faces are barely tested. No measured case had a halogen, a precursor or a large ligand, or was on Mo or a compound.", "Against the 7 densest layers seen in vacuum on Ru and Rh, the mean absolute error was 0.10 of a layer (17% of the mean size) in rev-vdW-DF2, 0.14 (23%) in r²SCAN+rVV10, 0.10 (17%) in optB88-vdW and 0.08 (14%) in RPBE. Ours end where one more molecule binds by under 30 kT, partly at assumed temperatures, and Cl's and Br's were 56% and 31% too dense in rev-vdW-DF2, though slow sticking may limit the measured ones. Against 2 measured falls of binding with coverage on Ru, the mean absolute error was 0.18 eV (41% of the mean size) in rev-vdW-DF2, 0.15 (34%) in r²SCAN+rVV10, 0.18 (40%) in optB88-vdW and 0.07 (16%) in RPBE. So rev-vdW-DF2 met our pass mark (20% in the layers, and 0.2 eV and 50% in the falls). No measured case was of a large ligand, or on Mo or a compound.", "For 42 random fragments and faces, a search twice as long from another seed differed by 0.010 eV a copy on average over 216 counts (4% of their mean change with coverage), and 0.24 at worst, where no atom of the slab had moved by over 0.8 Å. Where one had, it was 0.037 eV a copy on average over 69 counts (11% of their mean change with coverage), and 0.23 at worst.", "In 54 random cases with no spin in the narrower cells, VASP's r²SCAN+rVV10 gave the changes in a copy's mean energy with coverage within 0.011 eV of this program's on average (2.4% of their mean size), and 0.05 eV at worst."], "search": "At each count the learned potential PET-MAD began 64 to 80 relaxations, of ordered and random arrangements and of changes to the lowest. Another learned potential also ranked the lowest, with short anneals. DFT relaxed up to 4 of each count, and a lower one may exist.", "reaction": "½ I2(g) → I*", "how_to_read": "A further copy's energy is the mean for those added since the row before. Structures have z from the clean slab's highest atom. Only the last listed copy vibrates, with everything else still, and it needn't be a typical one.", "clean_face_in_rev-vdW-DF2": {"sides_Å": [[10.15, 0.0], [-3.38, 9.57]], "repeats_of_its_smallest_cell": 8, "work_function_eV": 5.14, "highest_atoms_Å": "Si 6.77 5.98 -2.09; Si 1.69 5.98 -2.09; Si 5.08 3.59 -2.09; Si 8.46 1.20 -2.09; Si 0.00 3.59 -2.09; Si 3.38 1.20 -2.09; Si 3.38 8.38 -2.09; Si -1.69 8.37 -2.09; Ru 4.23 5.98 -2.18; Ru -0.85 5.98 -2.18; Ru 2.54 3.59 -2.18; Ru 5.92 1.20 -2.18; Ru 7.61 3.59 -2.18; Ru 0.85 1.20 -2.18; Ru 0.85 8.37 -2.18; Ru 5.92 8.37 -2.18; Si 5.08 7.18 0.00; Si 0.00 7.18 0.00; Si 3.39 4.79 0.00; Si 6.77 2.39 0.00; Si -1.69 4.79 0.00; Si 1.69 2.39 0.00; Si 5.08 0.00 0.00; Si 0.00 0.00 0.00; Ru 5.92 4.79 -0.15; Ru 0.85 4.79 -0.15; Ru 4.23 2.39 -0.15; Ru 7.62 0.00 -0.15; Ru -0.85 2.39 -0.15; Ru 2.54 0.00 -0.15; Ru 2.54 7.18 -0.15; Ru -2.54 7.18 -0.15"}, "layers": [{"copies": 1, "per_nm²": 1.0, "each_further_copy_eV": {"rev-vdW-DF2": -1.61, "r²SCAN+rVV10": -1.74, "optB88-vdW": -1.57, "RPBE": -1.12, "range": "0.62 eV, 41% of their mean size (0.17 eV without RPBE)", "signs": "agree"}, "in_rev-vdW-DF2": {"copies_by_their_bonds": {"I to 2 Ru": 1}, "bonds_to_the_slab_Å": {"I–Ru": "2.83"}, "mean_bader_charge_e": -0.23, "work_function_eV": 5.11, "largest_move_of_a_slab_atom_Å": 0.11, "the_last_copy's_wavenumbers_cm-1": "26 55 115", "structure_Å": "I 1.67 6.00 2.36"}}, {"copies": 2, "per_nm²": 2.1, "each_further_copy_eV": {"rev-vdW-DF2": -1.69, "r²SCAN+rVV10": -1.79, "optB88-vdW": -1.67, "RPBE": -1.16, "range": "0.63 eV, 40% of their mean size (0.12 eV without RPBE)", "signs": "agree"}, "mean_of_all_copies_eV": {"rev-vdW-DF2": -1.65, "r²SCAN+rVV10": -1.76, "optB88-vdW": -1.62, "RPBE": -1.14}, "in_rev-vdW-DF2": {"copies_by_their_bonds": {"I to 2 Ru": 2}, "bonds_to_the_slab_Å": {"I–Ru": "2.85"}, "to_the_nearest_other_copy_Å": "5.86", "mean_bader_charge_e": -0.24, "work_function_eV": 5.2, "largest_move_of_a_slab_atom_Å": 0.11, "the_last_copy's_wavenumbers_cm-1": "20 51 114", "structure_Å": "I -1.71 8.39 2.38; I 5.06 3.60 2.38"}}, {"copies": 3, "per_nm²": 3.1, "each_further_copy_eV": {"rev-vdW-DF2": -1.62, "r²SCAN+rVV10": -1.77, "optB88-vdW": -1.57, "RPBE": -1.07, "range": "0.70 eV, 46% of their mean size (0.20 eV without RPBE)", "signs": "agree"}, "mean_of_all_copies_eV": {"rev-vdW-DF2": -1.64, "r²SCAN+rVV10": -1.77, "optB88-vdW": -1.6, "RPBE": -1.12}, "in_rev-vdW-DF2": {"copies_by_their_bonds": {"I to 2 Ru": 2, "I to 2 Ru and 1 Si": 1}, "bonds_to_the_slab_Å": {"I–Ru": "2.83 to 2.85", "I–Si": "3.04"}, "to_the_nearest_other_copy_Å": "4.94", "mean_bader_charge_e": -0.23, "work_function_eV": 5.03, "largest_move_of_a_slab_atom_Å": 0.12, "the_last_copy_is_bonded": "I to 2 Ru and 1 Si", "the_last_copy's_wavenumbers_cm-1": "25 57 116", "structure_Å": "I 3.25 1.27 2.37; I 6.65 6.08 2.37; I 1.44 6.16 2.35"}}, {"copies": 4, "per_nm²": 4.1, "each_further_copy_eV": {"rev-vdW-DF2": -1.73, "r²SCAN+rVV10": -1.92, "optB88-vdW": -1.68, "RPBE": -1.18, "range": "0.74 eV, 45% of their mean size (0.24 eV without RPBE)", "signs": "agree"}, "mean_of_all_copies_eV": {"rev-vdW-DF2": -1.66, "r²SCAN+rVV10": -1.8, "optB88-vdW": -1.62, "RPBE": -1.13}, "in_rev-vdW-DF2": {"copies_by_their_bonds": {"I to 2 Ru and 1 Si": 4}, "bonds_to_the_slab_Å": {"I–Ru": "2.84 to 2.85", "I–Si": "3.02 to 3.03"}, "to_the_nearest_other_copy_Å": "5.07", "mean_bader_charge_e": -0.23, "work_function_eV": 4.88, "largest_move_of_a_slab_atom_Å": 0.12, "the_last_copy's_wavenumbers_cm-1": "28 54 114", "structure_Å": "I 3.11 1.39 2.36; I 6.50 6.17 2.36; I 1.42 6.17 2.36; I 8.20 1.38 2.36"}}, {"copies": 5, "per_nm²": 5.1, "each_further_copy_eV": {"rev-vdW-DF2": -0.77, "r²SCAN+rVV10": -0.8, "optB88-vdW": -0.8, "RPBE": -0.04, "range": "0.76 eV, 126% of their mean size (0.03 eV without RPBE)", "signs": "agree"}, "mean_of_all_copies_eV": {"rev-vdW-DF2": -1.48, "r²SCAN+rVV10": -1.6, "optB88-vdW": -1.46, "RPBE": -0.91}, "in_rev-vdW-DF2": {"copies_by_their_bonds": {"I to 2 Ru and 1 Si": 3, "I to 1 Ru": 1, "I to 1 Ru and 1 Si": 1}, "bonds_to_the_slab_Å": {"I–Ru": "2.71 to 2.90", "I–Si": "2.87 to 3.01"}, "to_the_nearest_other_copy_Å": "3.89 to 4.16", "mean_bader_charge_e": -0.23, "work_function_eV": 5.14, "largest_move_of_a_slab_atom_Å": 0.12, "the_last_copy_is_bonded": "I to 2 Ru and 1 Si", "the_last_copy's_wavenumbers_cm-1": "50 57 116", "structure_Å": "I 6.45 6.30 2.30; I 2.32 -0.26 2.65; I 3.83 3.33 2.52; I -0.30 3.75 2.33; I 2.99 8.66 2.32"}}, {"copies": 6, "per_nm²": 6.2, "each_further_copy_eV": {"rev-vdW-DF2": -0.87, "r²SCAN+rVV10": -0.89, "optB88-vdW": -0.91, "RPBE": -0.12, "range": "0.79 eV, 113% of their mean size (0.04 eV without RPBE)", "signs": "agree"}, "mean_of_all_copies_eV": {"rev-vdW-DF2": -1.38, "r²SCAN+rVV10": -1.48, "optB88-vdW": -1.37, "RPBE": -0.78}, "in_rev-vdW-DF2": {"copies_by_their_bonds": {"I to 2 Ru and 1 Si": 2, "I to 1 Ru": 2, "I to 1 Ru and 1 Si": 2}, "bonds_to_the_slab_Å": {"I–Ru": "2.68 to 2.91", "I–Si": "2.83 to 2.90"}, "to_the_nearest_other_copy_Å": "3.82 to 3.99", "mean_bader_charge_e": -0.22, "work_function_eV": 5.26, "largest_move_of_a_slab_atom_Å": 0.13, "the_last_copy_is_bonded": "I to 2 Ru and 1 Si", "the_last_copy's_wavenumbers_cm-1": "44 62 114", "structure_Å": "I 3.86 0.95 2.30; I 2.54 6.87 2.64; I 5.69 4.62 2.63; I 8.65 -0.03 2.51; I -1.51 7.07 2.48; I 0.41 3.40 2.29"}}, {"copies": 7, "per_nm²": 7.2, "each_further_copy_eV": {"rev-vdW-DF2": -0.01, "r²SCAN+rVV10": -0.01, "optB88-vdW": -0.07, "RPBE": 0.71, "range": "0.78 eV, 390% of their mean size (0.06 eV without RPBE)", "signs": "differ, but only by RPBE's"}, "mean_of_all_copies_eV": {"rev-vdW-DF2": -1.18, "r²SCAN+rVV10": -1.27, "optB88-vdW": -1.18, "RPBE": -0.57}, "in_rev-vdW-DF2": {"copies_by_their_bonds": {"I to 1 Ru and 1 Si": 2, "I to 1 Ru": 2, "I to 2 Ru and 1 Si": 2, "I to 1 Si": 1}, "bonds_to_the_slab_Å": {"I–Ru": "2.67 to 2.91", "I–Si": "2.62 to 2.82"}, "to_the_nearest_other_copy_Å": "3.46 to 3.80", "mean_bader_charge_e": -0.22, "work_function_eV": 5.16, "largest_move_of_a_slab_atom_Å": 0.75, "the_last_copy_is_bonded": "I to 1 Ru", "the_last_copy's_wavenumbers_cm-1": "47 70 124", "structure_Å": "I 5.27 7.51 3.34; I 7.18 1.15 2.45; I -1.95 5.94 2.39; I 1.82 7.08 2.55; I 4.50 3.85 2.27; I 0.53 3.18 2.25; I -0.78 9.65 2.61"}}, {"copies": 8, "per_nm²": 8.2, "each_further_copy_eV": {"rev-vdW-DF2": 0.19, "r²SCAN+rVV10": -0.02, "optB88-vdW": 0.52, "RPBE": 1.16, "range": "1.18 eV, 250% of their mean size (0.54 eV without RPBE)", "signs": "too near zero to tell"}, "mean_of_all_copies_eV": {"rev-vdW-DF2": -1.01, "r²SCAN+rVV10": -1.12, "optB88-vdW": -0.97, "RPBE": -0.35}, "in_rev-vdW-DF2": {"copies_by_their_bonds": {"I to 1 Ru": 4, "I to 2 Ru and 2 Si": 4}, "bonds_to_the_slab_Å": {"I–Ru": "2.73 to 3.08", "I–Si": "2.75"}, "to_the_nearest_other_copy_Å": "3.62", "mean_bader_charge_e": -0.22, "work_function_eV": 4.9, "largest_move_of_a_slab_atom_Å": 0.12, "the_last_copy_is_bonded": "I to 2 Ru and 2 Si", "the_last_copy's_wavenumbers_cm-1": "55 84 110", "structure_Å": "I -0.84 2.39 2.64; I -0.84 9.57 2.64; I 2.54 7.18 2.64; I 5.92 8.37 2.18; I 2.54 3.59 2.18; I 5.92 1.20 2.18; I 5.92 4.78 2.64; I -0.84 5.98 2.18"}}], "denser_layers": "With 9 copies PET-MAD's relaxations left no such layer: two copies came within bonding distance (32 starts). DFT didn't try that count. So the last row is where the search ended, and a real layer may saturate before or after it.", "whether_the_methods_agree_on_further_copies": {"margin_eV": 0.05, "on_each_member's_sign": {"agree": 5, "disagree": 1, "too_close_to_tell": 2}, "on_each_pair's_order": {"agree": 23, "disagree": 0, "too_close_to_tell": 5}}, "run_times": ["a search for a fragment's layers with the learned potential PET-MAD (74 atoms): 927 s on 16 vCPUs (AMD EPYC).", "anneals by molecular dynamics, and relaxations with a learned potential, and not DFT, 8 runs (65 to 72 atoms): 64 to 103 s each on one shared H100.", "relaxations with a learned potential, and not DFT, 8 runs (65 to 72 atoms): 1 to 2 s each on one shared H100.", "rev-vdW-DF2 relaxation of a slab in our DFT code, 27 runs (64 to 72 atoms): 22 to 109 s each on 16 vCPUs (AMD EPYC).", "rev-vdW-DF2 single point on a slab in our DFT code, with a search for lower electronic states, 10 runs (64 to 72 atoms): 13 to 242 s each on 16 vCPUs (AMD EPYC).", "r²SCAN+rVV10 single point on a slab in our DFT code, with a search for lower electronic states, 9 runs (64 to 72 atoms): 57 to 209 s each on 16 vCPUs (AMD EPYC, Intel Xeon).", "optB88-vdW single point on a slab in our DFT code, with a search for lower electronic states, 9 runs (64 to 72 atoms): 25 to 66 s each on 16 vCPUs (AMD EPYC).", "RPBE single point on a slab in our DFT code, with a search for lower electronic states, 9 runs (64 to 72 atoms): 15 to 52 s each on 16 vCPUs (AMD EPYC).", "rev-vdW-DF2 force constants of an adsorbate by finite differences in our DFT code, 8 runs (65 to 72 atoms): 54 to 107 s each on 16 vCPUs (AMD EPYC)."]}